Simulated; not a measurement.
{"material": "amorphous Al₂O₃ on monolayer MoS₂", "family": "amorphous insulators on monolayer channels", "design": {"channel": "MoS2", "host": "Al", "guest": "Al", "share": 0.4, "nitrogen": 0}, "what": "one periodic stack of amorphous Al₂O₃ and monolayer MoS₂, with two interfaces", "formula": "Al54Mo12H8O85S24", "method": "A stack is periodic, with one perfect trigonal prismatic sheet of 12 formula units between the two faces of a film of the insulator. The film was melted and quenched alone by the learned potential PET-MAD, with every mass set to 25 u, and four hydrogens on each face, which extra anions balance (two H₂O in an oxide). Restraints kept it within 21 Å, the anions apart, and each hydrogen on an anion near its face. That potential, with D3's dispersion, laid the sheet on the film and set the stack's height. Then r²SCAN+rVV10 relaxed its atoms for up to about eight steps at Γ, and r²SCAN at one other k-point lined up the sheet and the film's middle by the potentials at their atoms. The insulator's edges are medians over 6 cells of the glass alone, which PET-MAD quenched and r²SCAN relaxed. They are from PBE0 with 1/ε∞ of exact exchange, in one snapshot of PET-MAD's zero-point and 300 K vibrations. The sheet is cut from the 2H crystal, as r²SCAN+rVV10 relaxes that. Its edges are the free sheet's in HSE06, each moved as spin–orbit coupling moves r²SCAN's. The code is our DFT code, but for the crystal, the spin–orbit shifts and the glass's ε∞, which are VASP's.", "check_against_measurements": {"summary": "This method failed its check, against 20 barriers for holes by photoemission on MoS₂ and WS₂ of one or more layers. A change of insulator was 1.31 eV off (root mean square), where 0.5 was allowed and predicting no change gives 1.28. The values were 1.0 eV off, and the worst, one each of TiO₂ and ZnO, 2.5 eV. Three changes of channel on silica were 0.95 eV off, against 0.57. Six conduction edges by internal photoemission were from 0.4 eV too low to 1.4 eV too high. These figures are from before hydrogen was tethered to the anions in the melt. The channel's gap, which the barrier for electrons subtracts, is unchecked, as are the density, the permittivity and the bonds.", "properties": {}}, "caveats": ["The barriers rest on the dipoles of the film's faces, which the potential and the assumed amount of hydrogen set, and the standard errors leave that out. The potential feels no long-range field, and nothing keeps a film unpolarised. So a stack's barriers are for the film's middle, between faces whose own can differ by 2 eV. An insulator that is grown on a sheet may meet it quite differently, and its screening of the sheet's gap isn't included.", "A stack has a gap if r²SCAN gives it over 0.3 eV at its one k-point. The others are averaged in, and the mean is unsound if they are the majority.", "By our own rule, a cell is partly crystallised if its cations' strongest Bragg peak is over half a perfect crystal's. Glassy ones have 0.15 to 0.4 of it, and some lie between.", "The hybrid's gaps of these glasses can miss those of real films by about 2 eV either way. Silica's is 9.9 eV against a measured 8.9 (Afanas'ev and Stesmans, 2000).", "The quick quench leaves defects in some films, such as molecules of water, or silicon with under four anions."], "against_photoemission": "In this design's mean, the insulator's conduction edge over the channel's valence edge is 0.23 eV above one group's measured value, and the barrier for holes is 0.39 eV below one group's measured value. In this design's estimate for four sheets, against channels of more than one layer, the barrier for holes is 0.30 eV above the median of 2 series of measurements (whose values span 0.0 eV).", "this_stack": {"electron_barrier_ev": 2.735, "hole_barrier_ev": 2.426, "r2scan_gap_at_one_k_point_ev": 2.036}, "mean_of_all_stacks": {"electron_barrier_ev": 2.238, "hole_barrier_ev": 2.924, "percent_with_a_gap": 100.0}, "partly_crystallised": false, "strongest_bragg_peak_of_the_cations": 0.318, "closest_pair_across_without_hydrogen": {"atoms": "S–O", "angstrom": 2.73}, "hydrogens_on_no_anion": 0, "quench_ps": 14.7, "structure_from_learned_potential": {"lattice_angstrom": [[11.0, 0.0, 0.0], [-5.5, 9.526, 0.0], [0.0, 0.0, 26.458]], "sites_fractional": [["Mo", 0.1555, 0.643, 0.0585], ["S", 0.8207, 0.3096, 0.0], ["S", 0.8217, 0.3093, 0.118], ["Mo", 0.322, 0.9775, 0.0588], ["S", 0.9859, 0.6419, 0.0013], ["S", 0.9866, 0.6418, 0.1163], ["Mo", 0.1553, 0.1446, 0.0594], ["S", 0.8218, 0.8106, 0.0004], ["S", 0.8215, 0.811, 0.1181], ["Mo", 0.3222, 0.4767, 0.0588], ["S", 0.9882, 0.1428, 0.0001], ["S", 0.9877, 0.1438, 0.1179], ["Mo", 0.4888, 0.8106, 0.059], ["S", 0.1552, 0.4765, 0.9997], ["S", 0.154, 0.4753, 0.1167], ["Mo", 0.4893, 0.3115, 0.059], ["S", 0.155, 0.9788, 0.0009], ["S", 0.156, 0.9781, 0.1181], ["Mo", 0.6554, 0.6437, 0.0592], ["S", 0.3221, 0.31, 0.0001], ["S", 0.3234, 0.3114, 0.1178], ["Mo", 0.8211, 0.9768, 0.0591], ["S", 0.4893, 0.6444, 0.0003], ["S", 0.4883, 0.6439, 0.1177], ["Mo", 0.6554, 0.1437, 0.059], ["S", 0.3223, 0.8107, 0.0002], ["S", 0.3218, 0.8106, 0.1174], ["Mo", 0.8187, 0.474, 0.0592], ["S", 0.4888, 0.1444, 0.0002], ["S", 0.4888, 0.1447, 0.1177], ["Mo", 0.9881, 0.8114, 0.0592], ["S", 0.6551, 0.4777, 0.0002], ["S", 0.6543, 0.4772, 0.1182], ["Mo", 0.9872, 0.309, 0.0585], ["S", 0.6549, 0.9769, 0.0002], ["S", 0.655, 0.9775, 0.1178], ["Al", 0.1777, 0.4646, 0.6328], ["O", 0.9916, 0.3643, 0.6414], ["O", 0.6882, 0.4945, 0.3349], ["Al", 0.8194, 0.6529, 0.5779], ["Al", 0.0788, 0.8687, 0.2568], ["O", 0.0301, 0.5496, 0.7231], ["O", 0.5248, 0.2777, 0.7673], ["O", 0.1812, 0.8383, 0.5513], ["O", 0.4246, 0.8253, 0.5998], ["Al", 0.8926, 0.7287, 0.7779], ["O", 0.3282, 0.4057, 0.3979], ["O", 0.7313, 0.3618, 0.7042], ["O", 0.9111, 0.3477, 0.5368], ["Al", 0.2746, 0.1111, 0.3352], ["O", 0.6273, 0.0983, 0.55], ["Al", 0.6063, 0.8637, 0.4359], ["Al", 0.9423, 0.4537, 0.5915], ["O", 0.7116, 0.1082, 0.6989], ["O", 0.0557, 0.9954, 0.2282], ["Al", 0.2121, 0.5843, 0.2964], ["Al", 0.3581, 0.5584, 0.3696], ["O", 0.4365, 0.9526, 0.3759], ["O", 0.1473, 0.7927, 0.6438], ["O", 0.196, 0.5596, 0.3676], ["Al", 0.5903, 0.4641, 0.4954], ["O", 0.395, 0.3427, 0.5129], ["O", 0.3341, 0.518, 0.3017], ["O", 0.6588, 0.8483, 0.5693], ["O", 0.4862, 0.3922, 0.2529], ["O", 0.2579, 0.2707, 0.708], ["O", 0.9375, 0.7423, 0.7127], ["Al", 0.0444, 0.4154, 0.4913], ["Al", 0.3278, 0.4243, 0.5531], ["O", 0.0924, 0.5949, 0.473], ["O", 0.2038, 0.4118, 0.5034], ["O", 0.3434, 0.7689, 0.3062], ["Al", 0.7431, 0.6824, 0.6917], ["O", 0.7545, 0.3664, 0.6046], ["Al", 0.8018, 0.9022, 0.6115], ["O", 0.8011, 0.5384, 0.786], ["Al", 0.8004, 0.0568, 0.3068], ["Al", 0.8426, 0.8355, 0.3234], ["O", 0.9858, 0.2288, 0.7265], ["O", 0.2668, 0.3963, 0.8782], ["O", 0.1642, 0.0752, 0.8787], ["O", 0.7113, 0.035, 0.4133], ["Al", 0.3367, 0.4129, 0.4613], ["Al", 0.0689, 0.8699, 0.4069], ["O", 0.9069, 0.5251, 0.374], ["Al", 0.2759, 0.8543, 0.3456], ["O", 0.3269, 0.6063, 0.6668], ["Al", 0.3655, 0.489, 0.8217], ["O", 0.2297, 0.6136, 0.2251], ["O", 0.8737, 0.2271, 0.3406], ["Al", 0.8765, 0.1639, 0.783], ["O", 0.0254, 0.82, 0.8173], ["Al", 0.0561, 0.7086, 0.5087], ["O", 0.1999, 0.0365, 0.3931], ["O", 0.7605, 0.3713, 0.2756], ["O", 0.5079, 0.8244, 0.4936], ["Al", 0.6393, 0.2058, 0.7408], ["Al", 0.1083, 0.9056, 0.6025], ["O", 0.1943, 0.0739, 0.6194], ["O", 0.2596, 0.0368, 0.7473], ["Al", 0.8734, 0.5518, 0.3082], ["O", 0.4622, 0.6852, 0.8404], ["O", 0.6686, 0.7765, 0.6575], ["O", 0.506, 0.7711, 0.7439], ["O", 0.3084, 0.9286, 0.8367], ["O", 0.2422, 0.3549, 0.6108], ["Al", 0.8943, 0.3214, 0.2834], ["O", 0.625, 0.041, 0.3099], ["O", 0.2567, 0.7774, 0.738], ["O", 0.1465, 0.5705, 0.5895], ["O", 0.4689, 0.1985, 0.3268], ["O", 0.987, 0.7874, 0.4679], ["Al", 0.1671, 0.2147, 0.8528], ["O", 0.4948, 0.5674, 0.4735], ["Al", 0.5891, 0.3568, 0.2911], ["O", 0.4964, 0.7388, 0.3854], ["O", 0.9432, 0.0182, 0.3127], ["O", 0.5409, 0.5424, 0.8057], ["O", 0.2193, 0.21, 0.3012], ["O", 0.8017, 0.2776, 0.7817], ["Al", 0.5604, 0.1187, 0.3552], ["Al", 0.4976, 0.7142, 0.6223], ["Al", 0.1564, 0.3058, 0.7542], ["O", 0.136, 0.759, 0.3878], ["Al", 0.0873, 0.7222, 0.7045], ["Al", 0.6006, 0.7288, 0.7906], ["O", 0.681, 0.2618, 0.3941], ["O", 0.9673, 0.3543, 0.4326], ["Al", 0.5865, 0.7089, 0.5167], ["Al", 0.5529, 0.9253, 0.5492], ["Al", 0.3197, 0.6546, 0.7308], ["O", 0.6055, 0.5158, 0.7089], ["Al", 0.6517, 0.4055, 0.652], ["O", 0.0375, 0.2203, 0.8156], ["O", 0.1251, 0.81, 0.9165], ["O", 0.1215, 0.7648, 0.2182], ["O", 0.7199, 0.8116, 0.4654], ["O", 0.7536, 0.757, 0.7607], ["Al", 0.0545, 0.1327, 0.261], ["O", 0.6892, 0.8549, 0.313], ["Al", 0.8687, 0.4456, 0.7497], ["Al", 0.7131, 0.275, 0.5445], ["O", 0.7587, 0.5903, 0.6372], ["Al", 0.8196, 0.2162, 0.4035], ["O", 0.9164, 0.7346, 0.2906], ["Al", 0.3274, 0.372, 0.2699], ["O", 0.6522, 0.3501, 0.5036], ["Al", 0.2955, 0.2386, 0.6432], ["Al", 0.6208, 0.958, 0.7386], ["O", 0.9204, 0.8385, 0.593], ["Al", 0.8086, 0.7293, 0.444], ["O", 0.4733, 0.2962, 0.6425], ["O", 0.0218, 0.5069, 0.2873], ["Al", 0.8861, 0.192, 0.6689], ["Al", 0.0673, 0.5681, 0.4041], ["O", 0.7078, 0.5448, 0.4389], ["O", 0.2165, 0.9419, 0.3035], ["O", 0.8877, 0.0678, 0.6319], ["O", 0.513, 0.0277, 0.7584], ["Al", 0.7289, 0.4429, 0.3935], ["O", 0.9061, 0.1796, 0.2534], ["O", 0.9396, 0.6047, 0.5577], ["O", 0.6928, 0.6229, 0.5337], ["O", 0.4508, 0.5969, 0.5714], ["Al", 0.345, 0.2141, 0.7516], ["O", 0.2612, 0.4987, 0.7691], ["Al", 0.5249, 0.8577, 0.3323], ["Al", 0.1407, 0.9115, 0.8645], ["Al", 0.6193, 0.4646, 0.7688], ["O", 0.1802, 0.3074, 0.2268], ["Al", 0.3313, 0.9422, 0.769], ["O", 0.7392, 0.9873, 0.7874], ["O", 0.8902, 0.8103, 0.3853], ["O", 0.2904, 0.295, 0.8008], ["Al", 0.2406, 0.7561, 0.5963], ["H", 0.1548, 0.3533, 0.2016], ["H", 0.1865, 0.6796, 0.22], ["H", 0.061, 0.7256, 0.1891], ["H", 0.3254, 0.6668, 0.2134], ["H", 0.4217, 0.7427, 0.8484], ["H", 0.3891, 0.9801, 0.8581], ["H", 0.0884, 0.7121, 0.9098], ["H", 0.2579, 0.4325, 0.9104]]}, "structure_after_r2scan": {"lattice_angstrom": [[11.0, 0.0, 0.0], [-5.5, 9.526, 0.0], [0.0, 0.0, 26.458]], "sites_fractional": [["Mo", 0.1343, 0.6154, 0.0577], ["S", 0.7997, 0.2812, 0.9989], ["S", 0.7997, 0.2809, 0.1173], ["Mo", 0.2998, 0.9488, 0.0579], ["S", 0.966, 0.6147, 0.9996], ["S", 0.9663, 0.6139, 0.1164], ["Mo", 0.1339, 0.116, 0.0591], ["S", 0.8012, 0.7823, 0.9992], ["S", 0.801, 0.7823, 0.1175], ["Mo", 0.3011, 0.4482, 0.0583], ["S", 0.9676, 0.1148, 0.9993], ["S", 0.9663, 0.1155, 0.1178], ["Mo", 0.4672, 0.7817, 0.0579], ["S", 0.1343, 0.448, 0.9989], ["S", 0.133, 0.4476, 0.1165], ["Mo", 0.4673, 0.282, 0.0582], ["S", 0.1335, 0.9515, 0.0001], ["S", 0.1346, 0.9494, 0.1176], ["Mo", 0.6344, 0.6153, 0.0583], ["S", 0.2999, 0.281, 0.9994], ["S", 0.3021, 0.2824, 0.1176], ["Mo", 0.8006, 0.9486, 0.0584], ["S", 0.4674, 0.6148, 0.9991], ["S", 0.4676, 0.6154, 0.1174], ["Mo", 0.6335, 0.1148, 0.058], ["S", 0.3008, 0.7823, 0.9988], ["S", 0.3009, 0.7824, 0.1165], ["Mo", 0.7992, 0.4472, 0.0581], ["S", 0.4668, 0.1152, 0.9989], ["S", 0.4669, 0.115, 0.1171], ["Mo", 0.9679, 0.7832, 0.0583], ["S", 0.6335, 0.4485, 0.9991], ["S", 0.6336, 0.4482, 0.1174], ["Mo", 0.9662, 0.281, 0.0579], ["S", 0.6341, 0.9483, 0.9991], ["S", 0.6334, 0.9483, 0.1172], ["Al", 0.1836, 0.4726, 0.6339], ["O", 0.9976, 0.3713, 0.6421], ["O", 0.6918, 0.4999, 0.3347], ["Al", 0.8258, 0.6611, 0.5779], ["Al", 0.0813, 0.8733, 0.2559], ["O", 0.0383, 0.5593, 0.7233], ["O", 0.5326, 0.2875, 0.7683], ["O", 0.1872, 0.846, 0.5514], ["O", 0.4318, 0.8326, 0.6], ["Al", 0.9001, 0.7384, 0.7772], ["O", 0.3363, 0.412, 0.3981], ["O", 0.739, 0.3702, 0.7052], ["O", 0.9168, 0.3555, 0.5375], ["Al", 0.2782, 0.1155, 0.3345], ["O", 0.6345, 0.1066, 0.5514], ["Al", 0.6098, 0.8697, 0.4358], ["Al", 0.9486, 0.4617, 0.5923], ["O", 0.7187, 0.1168, 0.7004], ["O", 0.0603, 0.0011, 0.2272], ["Al", 0.2155, 0.5888, 0.2967], ["Al", 0.3628, 0.5638, 0.3698], ["O", 0.44, 0.9577, 0.375], ["O", 0.1568, 0.804, 0.6443], ["O", 0.2004, 0.5645, 0.368], ["Al", 0.5956, 0.4712, 0.4959], ["O", 0.4012, 0.3507, 0.5135], ["O", 0.3373, 0.5223, 0.3017], ["O", 0.668, 0.8585, 0.5683], ["O", 0.4891, 0.3963, 0.2526], ["O", 0.2628, 0.2792, 0.7082], ["O", 0.9436, 0.7499, 0.7119], ["Al", 0.0489, 0.4218, 0.4915], ["Al", 0.3346, 0.4342, 0.5532], ["O", 0.097, 0.6015, 0.4731], ["O", 0.209, 0.4196, 0.5036], ["O", 0.3466, 0.7735, 0.3056], ["Al", 0.7488, 0.6906, 0.6913], ["O", 0.7609, 0.3747, 0.6056], ["Al", 0.8086, 0.9109, 0.6112], ["O", 0.8099, 0.5482, 0.7864], ["Al", 0.8044, 0.062, 0.3069], ["Al", 0.8452, 0.8398, 0.3232], ["O", 0.9921, 0.2369, 0.7276], ["O", 0.2763, 0.4052, 0.8784], ["O", 0.1699, 0.0812, 0.8791], ["O", 0.7152, 0.0409, 0.413], ["Al", 0.3419, 0.4198, 0.4616], ["Al", 0.0722, 0.8742, 0.4065], ["O", 0.9103, 0.5305, 0.3741], ["Al", 0.2793, 0.8594, 0.3449], ["O", 0.3335, 0.6151, 0.6676], ["Al", 0.3741, 0.4991, 0.8222], ["O", 0.2329, 0.6168, 0.2246], ["O", 0.8778, 0.2329, 0.3406], ["Al", 0.8832, 0.1714, 0.7842], ["O", 0.0369, 0.8292, 0.8152], ["Al", 0.0621, 0.7163, 0.5088], ["O", 0.2034, 0.0405, 0.3923], ["O", 0.7646, 0.3771, 0.2754], ["O", 0.5134, 0.8324, 0.4939], ["Al", 0.6466, 0.2151, 0.7424], ["Al", 0.1154, 0.9147, 0.6025], ["O", 0.1993, 0.0834, 0.6191], ["O", 0.2695, 0.0475, 0.7465], ["Al", 0.8767, 0.5573, 0.3083], ["O", 0.4709, 0.6951, 0.841], ["O", 0.6738, 0.7839, 0.657], ["O", 0.5128, 0.7802, 0.7444], ["O", 0.3155, 0.9404, 0.8377], ["O", 0.25, 0.3652, 0.6112], ["Al", 0.8985, 0.3272, 0.2835], ["O", 0.6292, 0.0468, 0.3095], ["O", 0.2643, 0.787, 0.739], ["O", 0.1528, 0.5792, 0.5908], ["O", 0.4723, 0.2036, 0.3265], ["O", 0.9908, 0.7924, 0.4677], ["Al", 0.176, 0.2229, 0.8531], ["O", 0.4984, 0.5749, 0.4745], ["Al", 0.5929, 0.3624, 0.291], ["O", 0.4999, 0.7446, 0.3853], ["O", 0.9464, 0.0223, 0.3121], ["O", 0.5488, 0.5529, 0.8056], ["O", 0.2221, 0.2142, 0.301], ["O", 0.8095, 0.2865, 0.783], ["Al", 0.5643, 0.1242, 0.3548], ["Al", 0.5025, 0.721, 0.6235], ["Al", 0.163, 0.3142, 0.7552], ["O", 0.1395, 0.7637, 0.387], ["Al", 0.0953, 0.7321, 0.7048], ["Al", 0.6091, 0.7409, 0.7912], ["O", 0.6848, 0.2674, 0.3938], ["O", 0.9716, 0.3607, 0.4328], ["Al", 0.593, 0.7172, 0.517], ["Al", 0.5602, 0.9337, 0.5494], ["Al", 0.3262, 0.6636, 0.7316], ["O", 0.6144, 0.5231, 0.7091], ["Al", 0.6579, 0.4144, 0.6534], ["O", 0.0448, 0.2282, 0.8166], ["O", 0.1171, 0.8047, 0.9148], ["O", 0.1192, 0.7654, 0.2171], ["O", 0.724, 0.8181, 0.4649], ["O", 0.7598, 0.7647, 0.7605], ["Al", 0.058, 0.1376, 0.2605], ["O", 0.6921, 0.8597, 0.3129], ["Al", 0.8771, 0.4541, 0.7502], ["Al", 0.7193, 0.2832, 0.5455], ["O", 0.7631, 0.5981, 0.6368], ["Al", 0.824, 0.2224, 0.4035], ["O", 0.9197, 0.7397, 0.2901], ["Al", 0.3303, 0.3764, 0.2699], ["O", 0.6583, 0.3579, 0.5044], ["Al", 0.3009, 0.2474, 0.6434], ["Al", 0.6269, 0.9672, 0.7398], ["O", 0.9273, 0.8467, 0.593], ["Al", 0.8122, 0.735, 0.444], ["O", 0.4787, 0.3041, 0.6444], ["O", 0.0263, 0.5125, 0.2876], ["Al", 0.8925, 0.1999, 0.6699], ["Al", 0.071, 0.5731, 0.4041], ["O", 0.7101, 0.5504, 0.4386], ["O", 0.2204, 0.9466, 0.3023], ["O", 0.8932, 0.0748, 0.6333], ["O", 0.5204, 0.0371, 0.7602], ["Al", 0.7323, 0.4485, 0.3934], ["O", 0.9109, 0.1859, 0.2533], ["O", 0.9462, 0.6125, 0.5581], ["O", 0.7, 0.6314, 0.5332], ["O", 0.459, 0.606, 0.5721], ["Al", 0.3534, 0.2245, 0.751], ["O", 0.2682, 0.5079, 0.77], ["Al", 0.5285, 0.8637, 0.332], ["Al", 0.1463, 0.9175, 0.8645], ["Al", 0.628, 0.4747, 0.7694], ["O", 0.1841, 0.3126, 0.2264], ["Al", 0.3381, 0.9519, 0.7699], ["O", 0.7449, 0.9939, 0.7887], ["O", 0.8937, 0.815, 0.3851], ["O", 0.2979, 0.3035, 0.8008], ["Al", 0.2479, 0.7651, 0.5966], ["H", 0.1552, 0.3617, 0.2037], ["H", 0.1894, 0.6814, 0.2193], ["H", 0.0475, 0.7122, 0.1923], ["H", 0.3301, 0.6719, 0.2145], ["H", 0.4307, 0.7513, 0.8511], ["H", 0.3983, 0.9963, 0.8577], ["H", 0.0613, 0.7071, 0.9063], ["H", 0.2703, 0.4422, 0.9108]]}, "definitions": "The barrier for holes is the channel's valence edge less the insulator's, and that for electrons is the insulator's conduction edge less the channel's. By our own rule, the glass's valence edge passes over one filled level for every 20 anions, which in oxides usually puts it 0.2 to 0.7 eV under the highest, and with nitrogen can put it further. Its conduction edge passes over up to as many empty levels that are spread over fewer than ten atoms.", "run_times": ["r²SCAN and HSE06 on the channel in our DFT code, 2 runs (3 to 12 atoms): 8 to 30 s each on 16 vCPUs (AMD EPYC, Intel Xeon).", "melt, quench and vibrations of the glass with PET-MAD, 6 runs (125 atoms): 1,840 to 2,189 s each on 4 vCPUs (Intel Xeon).", "r²SCAN relaxation of the glass in our DFT code, 6 runs (125 atoms): 111 to 282 s each on 16 vCPUs (AMD EPYC, Intel Xeon).", "levels of the glass in our DFT code, once with HSE06 and twice with dielectric-dependent PBE0, 6 runs (125 atoms): 141 to 354 s each on 16 vCPUs (AMD EPYC, Intel Xeon).", "melt and quench of the film with PET-MAD, 16 runs (147 atoms): 1,291 to 2,036 s each on 4 vCPUs (AMD EPYC, Intel Xeon).", "relaxation of the sheet on the film with PET-MAD and D3, 16 runs (183 atoms): 588 to 956 s each on 4 vCPUs (AMD EPYC).", "r²SCAN+rVV10 relaxation of the stack in our DFT code, 16 runs (183 atoms): 47 to 216 s each on 16 vCPUs (AMD EPYC, Intel Xeon)."]}